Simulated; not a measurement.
{"series": "A radical breaks one of a surface atom's bonds (the surface: Si(110), with one F on each top Si atom; the site: 1; the bond: to *Si (a back bond); the atom's end groups: F₂; the atom's bonds to the solid: 2; the atom that the radical attacks: the reacting one; the earlier steps: 1 × F₂)", "what_changes": "the etchant", "about": "These values are gathered from the members' own records, and the series may have further members that aren't given here. A pair of members is compared in the methods that have both. The methods disagree on it if two put it in opposite orders, each by more than any stated margin, and it's otherwise too close to tell if one is within that margin. Signs are counted likewise. A percentage is null where the mean size is within the margin. Agreement between methods doesn't show that they're right.", "quantities": [{"quantity": "the reaction energy, in eV", "methods_and_checks": [{"for": ["F"], "about": "Plane-wave PAW DFT on slabs in VASP 6.6.1, with no zero-point terms. A learned potential proposed the structures, r²SCAN+rVV10 converged them, and any other method is a single point on those. For five abstractions of H from silanes and germane by H or Br atoms in the gas, whose measured activation energies are 0.03 to 0.22 eV, r²SCAN+rVV10 and HSE06-D3(BJ) gave no barrier, and CCSD(T) on r²SCAN+rVV10's paths was 67% too low, so all missed our mark. The highest step of one atom's removal didn't predict the measured activation energies of eight whole etches of Si and SiO₂, and missed our mark. Three of those, all by halogens or their atoms, had a stage for which no path to a stable product was found, and the other five were off by 0.8 eV on average (about 80%). These checks, and any counts of repeated searches, are from calculations in our DFT code, another code. The quickest 26 of 28 steps that were searched afresh in both codes had the same sort of outcome, though in one a search found only a part of the path. Their r²SCAN+rVV10 barriers and other energies differed by a mean 0.018 eV (under 2%), and by at most 0.05 eV but for two reaction energies (0.13 and 0.28 eV), whose searches probably found different products. The other 2 weren't compared. RPBE has no dispersion term, so can put a state that dispersion binds, as it does a large adsorbed molecule, far too high. The methods' agreement is therefore also counted without it. A value “on a cluster” is a hybrid's on the slab, corrected to the named method on a cluster that is cut from it, and so isn't independent of that hybrid's."}, {"for": ["H"], "about": "Plane-wave PAW DFT on slabs in VASP 6.6.1, with no zero-point terms. A learned potential proposed the structures, r²SCAN+rVV10 converged them, and any other method is a single point on those. For five abstractions of H from silanes and germane by H or Br atoms in the gas, whose measured activation energies are 0.03 to 0.22 eV, r²SCAN+rVV10 and HSE06-D3(BJ) gave no barrier, and CCSD(T) on r²SCAN+rVV10's paths was 67% too low, so all missed our mark. The highest step of one atom's removal didn't predict the measured activation energies of eight whole etches of Si and SiO₂, and missed our mark. Three of those, all by halogens or their atoms, had a stage for which no path to a stable product was found, and the other five were off by 0.8 eV on average (about 80%). These checks, and any counts of repeated searches, are from calculations in our DFT code, another code. The quickest 26 of 28 steps that were searched afresh in both codes had the same sort of outcome, though in one a search found only a part of the path. Their r²SCAN+rVV10 barriers and other energies differed by a mean 0.018 eV (under 2%), and by at most 0.05 eV but for two reaction energies (0.13 and 0.28 eV), whose searches probably found different products. The other 2 weren't compared. RPBE has no dispersion term, so can put a state that dispersion binds, as it does a large adsorbed molecule, far too high. The methods' agreement is therefore also counted without it."}], "members": [{"member": "F", "note": "Its own record lists a doubt. Earlier steps pressed their atoms into a tight place, and the value includes the relief of any strain there. It's to the lowest product found. The path's own is -4.21 eV in r²SCAN+rVV10.", "r²SCAN+rVV10": -4.67, "HSE06-D3(BJ)": -4.53, "rev-vdW-DF2": -4.78, "RPBE": -4.78}, {"member": "H", "note": "Its own record lists a doubt. A search for the etchant's first reaction there has a record of its own. Earlier steps pressed their atoms into a tight place, and the value includes the relief of any strain there.", "r²SCAN+rVV10": -1.92, "HSE06-D3(BJ)": -1.93, "rev-vdW-DF2": -2.05, "RPBE": -2.29}], "agreement": {"margin": 0.03, "all methods but RPBE": {"on_each_member's_sign": {"agree": 2, "disagree": 0}, "on_each_pair's_order": {"agree": 1, "disagree": 0}}, "all methods": {"on_each_member's_sign": {"agree": 2, "disagree": 0}, "on_each_pair's_order": {"agree": 1, "disagree": 0}}, "HSE06-D3(BJ) against r²SCAN+rVV10": {"on_each_member's_sign": {"agree": 2, "disagree": 0}, "on_each_pair's_order": {"agree": 1, "disagree": 0}, "mean_difference": 0.065, "mean_absolute_difference_as_percent_of_the_mean_size": 2.3, "mean_absolute_difference_in_changes_between_members_as_percent_of_their_mean_size": 5.5}, "rev-vdW-DF2 against r²SCAN+rVV10": {"on_each_member's_sign": {"agree": 2, "disagree": 0}, "on_each_pair's_order": {"agree": 1, "disagree": 0}, "mean_difference": -0.12, "mean_absolute_difference_as_percent_of_the_mean_size": 3.6, "mean_absolute_difference_in_changes_between_members_as_percent_of_their_mean_size": 0.7}, "RPBE against r²SCAN+rVV10": {"on_each_member's_sign": {"agree": 2, "disagree": 0}, "on_each_pair's_order": {"agree": 1, "disagree": 0}, "mean_difference": -0.24, "mean_absolute_difference_as_percent_of_the_mean_size": 7.3, "mean_absolute_difference_in_changes_between_members_as_percent_of_their_mean_size": 9.5}}}]}